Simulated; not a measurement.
{"material": "Fm-3m HoTe(100) on P-3m1 Ta₂C(10-10)", "family": "joints between two conductors", "design": {"substrate": "Ta2C", "film": "HoTe", "fit": 1}, "method": "One abrupt interface between two stoichiometric slabs in vacuum, at 0 K, with the film strained to the substrate. Indices are on the axes of each space group's standard setting. Each crystal was relaxed beforehand in r²SCAN+rVV10 in VASP. The learned potential PET-MAD ranked its faces and endings, and with D3 chose the arrangement, and but for magnetic metals and some other magnets set the film's thinning and inner displacements and each slab's far face, which DFT holds as they are. r²SCAN+rVV10 in our DFT code (PAW, 480 eV, dipole correction) relaxed up to 6 Å on each side of the interface, and the same atoms of each slab alone, for up to three pairs of endings. The values are those of the pair with the highest work of separation less the cost of its two cuts, which is the potential's less what the bare slabs gain in DFT.", "check_against_measurements": {"summary": "The works were compared with published values for 30 pairs. The 6 pairs of solid elements, whose values rest on estimated surface energies, were 0.27 J/m² off (root mean square), but the 24 of a metal on a carbide, nitride or boride, mostly measured as liquid drops and then raised by 28% (the median by which the solid metals' calculated surface energies exceed their liquids' measured surface tensions), were 1.3 J/m² too high on average, and their differences hardly beat predicting none (1.15 against 1.26 J/m²). The work functions of 41 faces, nearly all of elements, were 0.31 eV off, and 0.11 eV too low on average. Works between other compounds, and the distance, are unchecked. About a fifth of the library was added after this comparison: most of its magnets, ordered alloys and semimetals, every crystal of over 24 atoms, and those with Pr, Nd or a noble gas.", "properties": {"work of separation": {"bar": "missed, with an error in a change of 1.18 J/m², against a bar of 0.45 and 1.44 for predicting no change", "least_change_taken_as_resolved": "1.45 J/m²"}, "contact potential": {"bar": "missed, with an error in a change of 0.41 eV, against a bar of 0.30 and 0.82 for predicting no change", "least_change_taken_as_resolved": "0.45 eV"}}}, "known_limit": "Where our DFT code holds a lanthanide's 4f shell in the core, it uses pslibrary's PAW files with an added f projector. That projector was set by agreement with VASP, so a repeat in VASP isn't wholly independent.", "warnings": ["The 4f electrons of Ho are held in the core, as for a trivalent atom, by pslibrary's PAW files with an added f projector that was set by agreement with VASP.", "Nothing tests how far the two crystals would react in time, or whether this interface could be grown. Other faces, endings or oxygen contents can give very different values."], "caution": "Some of these results are doubtful; see the notes after them.", "substrate": {"formula": "Ta2C", "space_group": "P-3m1", "lattice_lengths_A": [3.103, 3.103, 4.935], "face": "(10-10)", "cells_in_the_ending": 1, "outer_planes_before_relaxing": "C, Ta at 0.9 Å, Ta at 1.8 Å, C at 2.7 Å", "on_the_relaxed_bare_face": "each element's outermost atom lies at a depth of 0.0 Å for C and 0.7 Å for Ta", "bare_work_function_eV": 5.45}, "film": {"formula": "HoTe", "space_group": "Fm-3m", "lattice_lengths_A": [6.089, 6.089, 6.089], "face": "(100)", "cells_in_the_ending": 1, "outer_planes_before_relaxing": "HoTe, HoTe at 3.0 Å", "on_the_relaxed_bare_face": "each element's outermost atom lies at a depth of 0.0 Å for Te and 0.8 Å for Ho", "note": "The lattice lengths are the unstrained crystal's, and the bare levels the strained film's.", "bare_work_function_eV": 3.36}, "fit": "5 cells of HoTe(100) on 6 of Ta₂C(10-10), with [001] along [1-210], in 91.9 Å² and 130 atoms; the film is strained by +1.9% and −2.7% in the plane and +0.4% along its normal", "values": {"work_of_separation_J_per_m2": 2.97, "shortest_distance_across_A": 2.37, "contact_potential_eV": -2.09}, "standard_errors": {}, "definitions": {"work_of_separation_J_per_m2": "The energy to part the interface into two relaxed slabs, with the film still strained.", "shortest_distance_across_A": "The shortest distance between an atom of the substrate and one of the film.", "contact_potential_eV": "The film's work function less the substrate's, on the bare faces that join."}, "search": ["the learned potential PET-MAD, with D3's dispersion, relaxed 30 placings of 3 pairs of endings, and has a work of separation of 2.59 J/m² for this one", "Ta₂C ends, before relaxing and in one cell of its face, in C, Ta at 0.9 Å, Ta at 1.8 Å, C at 2.7 Å", "HoTe ends, before relaxing and in one cell of its face, in HoTe, HoTe at 3.0 Å", "the potential has no spin, and was given Y in place of Ho"], "other_endings": ["in the same DFT with Ta₂C ending in Ta, C at 0.9 Å, Ta at 1.8 Å, Ta at 2.7 Å, which ranks 0.44 J/m² behind: contact potential −0.49 eV and work of separation 2.26 J/m², with a bare work function of 3.85 eV for Ta₂C and Ho–C nearest across (its joined cell's furthest atom, of Ho, moved 1.13 Å)", "in the same DFT with Ta₂C ending in Ta, Ta at 0.9 Å, C at 1.8 Å, Ta at 2.7 Å, which ranks 0.62 J/m² behind: contact potential −0.97 eV and work of separation 2.38 J/m², with a bare work function of 4.33 eV for Ta₂C and Te–Ta nearest across (its joined cell's furthest atom, of Ho, moved 0.48 Å; less sure, for a slab that may have changed form)"], "bonding": "shortest distance across 2.37 Å (Ho–C, the film's atom first); contacts within 1.17 times their covalent radii and 0.7 Å of both atoms' shortest: Ho–C 10.9 per nm² at 2.37–2.52 Å, Ho–Ta 3.3 per nm² at 2.93–3.09 Å", "structure": {"cell_A": [[-6.205, 0.0, 0.0], [-3.103, -14.805, 0.0], [0.0, 0.0, 38.4]], "symbols": "Ta Ta C Ta Ta C Ta Ta C Ta Ta C Ta Ta C Ta Ta C Ta Ta C Ta Ta C Ta Ta C Ta Ta C Ta Ta C Ta Ta C Ta Ta C Ta Ta C Ta Ta C Ta Ta C Ta Ta C Ta Ta C Ta Ta C Ta Ta C Ta Ta C Ta Ta C Ta Ta C Ta Ta C Ta Ta C Ta Ta C Ta Ta C Ta Ta C Ta Ta C Ta Ta C Ho Te Ho Te Ho Te Ho Te Ho Te Ho Te Ho Te Ho Te Ho Te Ho Te Ho Te Ho Te Ho Te Ho Te Ho Te Ho Te Ho Te Ho Te Ho Te Ho Te", "substrate_atoms": 90, "positions_from_the_learned_potential_A": [[-3.11, -6.16, 6.64], [-4.65, -8.55, 7.45], [-6.21, -9.83, 8.33], [-4.65, -6.17, 9.19], [-6.2, -8.62, 10.14], [-4.65, -9.87, 11.01], [-3.1, -6.19, 11.91], [-4.65, -8.62, 12.8], [-6.21, -9.87, 13.7], [-4.66, -6.17, 14.63], [-6.2, -8.59, 15.45], [-4.65, -9.84, 16.41], [-3.12, -6.08, 17.38], [-4.65, -8.61, 18.14], [-6.22, -9.69, 19.06], [-3.11, -1.22, 6.64], [-4.65, -3.61, 7.45], [-6.21, -4.89, 8.33], [-4.65, -1.23, 9.19], [-6.2, -3.69, 10.14], [-4.65, -4.93, 11.01], [-3.1, -1.25, 11.91], [-4.65, -3.68, 12.8], [-6.21, -4.94, 13.7], [-4.65, -1.24, 14.62], [-6.19, -3.65, 15.46], [-4.65, -4.88, 16.44], [-3.12, -1.16, 17.38], [-4.65, -3.61, 18.2], [-6.24, -4.72, 19.04], [-6.21, -6.16, 6.64], [-7.76, -8.55, 7.45], [-3.1, -9.83, 8.33], [-1.55, -6.17, 9.19], [-3.1, -8.62, 10.14], [-7.75, -9.87, 11.01], [-6.21, -6.19, 11.91], [-7.76, -8.62, 12.8], [-3.1, -9.87, 13.7], [-1.55, -6.18, 14.63], [-3.11, -8.59, 15.45], [-7.76, -9.85, 16.39], [-6.19, -6.08, 17.38], [-7.76, -8.59, 18.04], [-3.08, -9.69, 19.06], [-6.21, -1.22, 6.64], [-1.55, -3.61, 7.45], [-3.1, -4.89, 8.33], [-1.55, -1.23, 9.19], [-3.1, -3.69, 10.14], [-1.55, -4.93, 11.01], [-6.21, -1.25, 11.91], [-1.55, -3.68, 12.8], [-3.1, -4.94, 13.7], [-1.55, -1.25, 14.63], [-3.11, -3.66, 15.46], [-1.55, -4.93, 16.39], [-6.18, -1.16, 17.37], [-1.55, -3.67, 18.01], [-3.06, -4.72, 19.04], [-3.11, -11.09, 6.64], [-4.65, -13.48, 7.45], [-6.21, -14.76, 8.33], [-4.65, -11.1, 9.19], [-6.2, -13.56, 10.14], [-4.65, -14.8, 11.01], [-3.1, -11.12, 11.91], [-4.65, -13.55, 12.8], [-3.1, 0.0, 13.7], [-4.66, -11.11, 14.61], [-6.2, -13.52, 15.44], [-4.65, -14.79, 16.4], [-3.11, -11.04, 17.34], [-4.65, -13.56, 18.09], [-6.23, -14.57, 18.94], [-6.21, -11.09, 6.64], [-7.76, -13.48, 7.45], [-3.1, -14.76, 8.33], [-7.76, -11.1, 9.19], [-3.1, -13.56, 10.14], [-7.75, -14.8, 11.01], [-6.21, -11.12, 11.91], [-7.76, -13.55, 12.8], [-6.21, 0.0, 13.7], [-7.76, -11.11, 14.62], [-3.1, -13.52, 15.44], [-7.75, -14.77, 16.39], [-6.2, -11.03, 17.34], [-7.75, -13.46, 18.08], [-3.06, -14.57, 18.94], [-1.53, -0.65, 31.01], [-4.63, -0.65, 31.76], [-4.63, -0.66, 28.66], [-1.53, -0.65, 28.03], [-1.52, -0.7, 24.79], [-4.63, -0.64, 25.28], [-4.65, -0.71, 20.48], [-1.54, -0.85, 21.89], [-4.63, -3.61, 31.01], [-1.53, -3.61, 31.76], [-1.53, -3.62, 28.66], [-4.63, -3.62, 28.03], [-4.63, -3.61, 24.98], [-1.53, -3.64, 25.3], [-1.56, -3.87, 20.95], [-4.65, -3.5, 22.01], [-4.63, -9.54, 31.01], [-7.73, -9.54, 31.76], [-7.73, -9.54, 28.66], [-4.63, -9.54, 28.03], [-4.63, -9.55, 25.0], [-7.73, -9.57, 25.28], [-7.77, -9.58, 20.92], [-4.64, -8.95, 22.14], [-1.53, -6.58, 31.01], [-4.63, -6.57, 31.76], [-4.63, -6.58, 28.66], [-1.53, -6.58, 28.03], [-1.54, -6.6, 24.92], [-4.64, -6.57, 25.35], [-4.66, -6.08, 20.33], [-1.54, -6.65, 21.92], [-7.74, -12.5, 31.01], [-4.63, -12.5, 31.76], [-4.63, -12.5, 28.66], [-7.73, -12.5, 28.03], [-7.75, -12.5, 24.76], [-4.64, -12.53, 25.2], [-4.67, -11.2, 20.19], [-7.73, -12.45, 21.75]], "relaxed_positions_A": [[-3.11, -6.16, 6.64], [-4.65, -8.55, 7.45], [-6.21, -9.83, 8.33], [-4.65, -6.17, 9.19], [-6.2, -8.62, 10.14], [-4.65, -9.87, 11.01], [-3.1, -6.19, 11.91], [-4.65, -8.62, 12.8], [-6.21, -9.87, 13.7], [-4.65, -6.18, 14.62], [-6.2, -8.61, 15.48], [-4.65, -9.88, 16.41], [-3.1, -6.16, 17.38], [-4.65, -8.66, 18.16], [-6.22, -9.76, 19.07], [-3.11, -1.22, 6.64], [-4.65, -3.61, 7.45], [-6.21, -4.89, 8.33], [-4.65, -1.23, 9.19], [-6.2, -3.69, 10.14], [-4.65, -4.93, 11.01], [-3.1, -1.25, 11.91], [-4.65, -3.68, 12.8], [-6.21, -4.94, 13.7], [-4.65, -1.25, 14.61], [-6.2, -3.67, 15.49], [-4.65, -4.93, 16.44], [-3.13, -1.21, 17.37], [-4.65, -3.67, 18.2], [-6.23, -4.76, 19.07], [-6.21, -6.16, 6.64], [-7.76, -8.55, 7.45], [-3.1, -9.83, 8.33], [-1.55, -6.17, 9.19], [-3.1, -8.62, 10.14], [-7.75, -9.87, 11.01], [-6.21, -6.19, 11.91], [-7.76, -8.62, 12.8], [-3.1, -9.87, 13.7], [-1.55, -6.17, 14.6], [-3.11, -8.61, 15.48], [-7.76, -9.88, 16.38], [-6.21, -6.16, 17.38], [-7.76, -8.63, 18.09], [-3.09, -9.77, 19.07], [-6.21, -1.22, 6.64], [-1.55, -3.61, 7.45], [-3.1, -4.89, 8.33], [-1.55, -1.23, 9.19], [-3.1, -3.69, 10.14], [-1.55, -4.93, 11.01], [-6.21, -1.25, 11.91], [-1.55, -3.68, 12.8], [-3.1, -4.94, 13.7], [-1.55, -1.25, 14.6], [-3.11, -3.67, 15.49], [-1.55, -4.98, 16.37], [-6.18, -1.21, 17.37], [-1.55, -3.71, 18.03], [-3.08, -4.76, 19.07], [-3.11, -11.09, 6.64], [-4.65, -13.48, 7.45], [-6.21, -14.76, 8.33], [-4.65, -11.1, 9.19], [-6.2, -13.56, 10.14], [-4.65, -14.8, 11.01], [-3.1, -11.12, 11.91], [-4.65, -13.55, 12.8], [-3.1, 0.0, 13.7], [-4.65, -11.11, 14.6], [-6.2, -13.55, 15.47], [-4.65, -14.84, 16.39], [-3.09, -11.11, 17.33], [-4.65, -13.61, 18.1], [-6.24, -14.65, 18.96], [-6.21, -11.09, 6.64], [-7.76, -13.48, 7.45], [-3.1, -14.76, 8.33], [-7.76, -11.1, 9.19], [-3.1, -13.56, 10.14], [-7.75, -14.8, 11.01], [-6.21, -11.12, 11.91], [-7.76, -13.55, 12.8], [-6.21, 0.0, 13.7], [-7.76, -11.1, 14.59], [-3.11, -13.55, 15.47], [-7.76, -14.79, 16.4], [-6.22, -11.11, 17.33], [-7.75, -13.5, 18.13], [-3.07, -14.64, 18.96], [-1.54, -0.71, 30.92], [-4.64, -0.71, 31.67], [-4.64, -0.71, 28.56], [-1.54, -0.71, 27.93], [-1.54, -0.74, 24.71], [-4.64, -0.69, 25.23], [-4.65, -0.83, 20.48], [-1.55, -1.02, 21.84], [-4.64, -3.67, 30.92], [-1.54, -3.67, 31.67], [-1.53, -3.68, 28.56], [-4.64, -3.67, 27.93], [-4.64, -3.67, 24.92], [-1.54, -3.68, 25.24], [-1.55, -4.03, 20.94], [-4.65, -3.62, 21.99], [-4.64, -9.59, 30.92], [-7.74, -9.59, 31.67], [-7.74, -9.6, 28.56], [-4.64, -9.6, 27.93], [-4.64, -9.59, 24.93], [-7.74, -9.61, 25.22], [-7.76, -9.75, 20.92], [-4.65, -9.03, 22.09], [-1.54, -6.63, 30.92], [-4.64, -6.63, 31.67], [-4.64, -6.64, 28.56], [-1.54, -6.63, 27.93], [-1.54, -6.64, 24.87], [-4.64, -6.62, 25.29], [-4.65, -6.17, 20.31], [-1.54, -6.8, 21.91], [-7.74, -12.56, 30.92], [-4.64, -12.55, 31.67], [-4.64, -12.56, 28.56], [-7.74, -12.56, 27.93], [-7.74, -12.55, 24.75], [-4.64, -12.57, 25.17], [-4.66, -11.3, 20.15], [-7.74, -12.61, 21.78]], "largest_force_eV_per_A": 0.051}, "notes_on_the_results": {"warnings": ["The joined cell has rearranged, moving an atom of Ho in HoTe by 2.1 Å, and another search could end elsewhere."]}, "run_times": ["structure search with the learned potential PET-MAD and D3 (130 atoms): 189 s on 16 vCPUs (AMD EPYC).", "r²SCAN+rVV10 relaxation of a slab in our DFT code, 7 runs (40 to 130 atoms): 35 to 770 s each on 16 vCPUs (AMD EPYC).", "r²SCAN+rVV10 single point of a slab in our DFT code, 7 runs (40 to 130 atoms): 24 to 551 s each on 16 vCPUs (AMD EPYC, Intel Xeon)."]}